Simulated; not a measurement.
{"property": "adsorption energy", "adsorbate": "Ti(NMe2)4", "adsorbate_name": "tetrakis(dimethylamido)titanium", "adsorbate_formula": "C8H24N4Ti", "surface": "bare Ru(0001)", "series": ["Adsorption of compounds of Ti on bare Ru(0001), changing the ligands", "Adsorption of the compounds M(NMe2)4 on bare Ru(0001), changing the central atom M", "Adsorption of Ti(NMe2)4 on the close-packed faces of bare metals, changing the metal", "Adsorption of Ti(NMe2)4 on the metals, nitrides and oxides that meet in selective deposition, changing the surface", "Adsorption of Ti(NMe2)4 on Ru(0001), changing how the surface is ended"], "definition": "The energy of the slab with one adsorbate, less those of the relaxed clean slab and the free adsorbate, so that a negative one means binding. It has no zero-point, thermal or spin–orbit term.", "method": "Plane-wave PAW DFT, with a dipole correction and Gaussian smearing of 0.2 eV, extrapolated to none. r²SCAN+rVV10 relaxed the slabs at a cutoff of 570 eV with a shifted 2×2 mesh, and their energies are single points with a shifted 3×3 mesh. rev-vdW-DF2 and vdW-DF2 each relaxed the lowest structure and its references again, with no search of its own (so a looser form may be lower in it) and with the slab scaled to its own lattice, at 510 eV (570 for vdW-DF2). The free adsorbate is in a box, at Γ with 0.01 eV of smearing, relaxed from a conformer that the learned potential OrbMol chose. The DFT code's cutoffs are the middle of a smooth edge, and its single points have its search for lower electronic states. The slab's runs have no spin, and that with the adsorbate was tested for a magnetic state.", "slab": "The slab was cut from the bulk crystal, with 4 atomic layers. The lowest 2 are held at the bulk's places. Its cell has 64 Ru, and one adsorbate on one side, which is 0.99 per nm².", "search": "The learned potential PET-MAD with D3 and another learned potential proposed poses from 240 starts and 48 further moves. DFT took a few steps in 4 trials, and went on to relax 2. The search was for the whole molecule, and didn't look for its reactions, whose products may lie much lower. Starts were put in contact, so a barrier may lie between the gas and a structure here.", "known_errors": "Against 16 measured energies of NH₃ and small organic molecules on Cu, Ag, Au and Pt, r²SCAN+rVV10 failed our check. It missed them by 0.22 eV on average (31% of their mean), always binding too strongly, and changes between like cases by 0.22 eV (42%). The other methods' errors in the energies were 11% in rev-vdW-DF2, 34% in vdW-DF2 and 55% in RPBE (4 cases). None of those adsorbates had Ti. Against the RPA on its own structures, on Cu, Ru, Mo and TiN, r²SCAN+rVV10 bound molecules more strongly by 0.42 eV on average (44%, in 38 cases), and atoms and radicals by 0.45 eV (12%, in 17). rev-vdW-DF2 did so by 21% and 13%. In 70 random cases, two searches that were at least as thorough as this one differed by over 0.05 eV in five (by up to 1.2 eV, or about 50%), and in a sixth only one of them found a minimum with the molecule whole. So a lower structure is missed in a few per cent or more. In 25 cases, 1.3 to 2 times the area moved the energy by 0.02 eV on average (1%), and 0.19 at most. On ten metallic faces two more held layers moved CO's and O's energies by 0.06 eV on average (2%), and by 0.13 at most.", "adsorption_energy_eV": {"r²SCAN+rVV10": -3.74, "rev-vdW-DF2": -3.11, "vdW-DF2": -1.56}, "agreement": "The 3 functionals agree on the sign. They span 2.18 eV, or 58% of r²SCAN+rVV10's value.", "log10_of_the_desorption_rate_per_s": {"about": "Only an estimate, which takes the binding energy for the barrier. Its prefactor of 1e16 per second is assumed, and could be off by two or three powers of ten. Each 0.1 eV of error in the energy is about another, and r²SCAN+rVV10 mostly binds too strongly, so the true rate is probably higher, and may lie outside the range. A reaction may come first.", "150 °C": {"r²SCAN+rVV10": -29, "range_over_the_functionals": [-29, -3]}, "300 °C": {"r²SCAN+rVV10": -17, "range_over_the_functionals": [-17, 2]}}, "in_r²SCAN+rVV10": {"geometry": {"about": "A bond here is a distance within 0.4 Å of the sum of two covalent radii, or 0.3 Å with H.", "binding": "Its Ti is bonded to 1 Ru of the surface; 3 of its N are each bonded to 1 Ru of the surface.", "bonds_to_the_surface": {"adsorbate Ti (which had bonds to 4 N) to surface Ru": {"ang": [2.77], "bond_index_ICOBI": [0.36]}, "adsorbate N (which had bonds to 2 C and 1 Ti) to surface Ru": {"ang": [2.17, 2.17, 2.17], "bond_index_ICOBI": [0.39, 0.39, 0.39]}}, "height_of_its_lowest_N_over_the_outermost_Ru_ang": 2.26, "its_most_changed_bonds_free_and_adsorbed_ang": {"Ti–N": [[1.913, 2.066], [1.913, 2.047], [1.913, 2.045], [1.913, 1.98]], "C–H": [[1.1, 1.122], [1.1, 1.121], [1.1, 1.119], [1.1, 1.119]], "C–N": [[1.442, 1.461], [1.447, 1.466], [1.447, 1.466], [1.442, 1.46]]}, "largest_move_in_the_slab_but_for_H_ang": {"Ru": 0.18}, "shortest_distance_to_its_periodic_images_ang": 2.97}, "parts_of_the_energy_eV": {"straining_the_slab": 0.49, "straining_the_adsorbate": 1.72, "between_its_periodic_images_without_the_slab": -0.05, "joining_the_two_in_those_shapes": -5.9}, "rVV10's_term_within_the_whole_eV": -1.49, "bader_charges_e": {"net_on_the_adsorbate's_atoms": -0.11, "at_its_closest_bonds_before_and_after": {"adsorbate Ti (which had bonds to 4 N)": [2.07, 1.92], "adsorbate N (which had bonds to 2 C and 1 Ti)": [-1.22, -1.15], "surface Ru": [-0.06, 0.0]}}, "dipole_of_the_free_adsorbate_debye": 0.01, "work_function_clean_and_covered_eV": [5.15, 3.21], "d_band_centre_of_the_clean_site_from_the_fermi_level_eV": {"Ru": -1.59}, "other_relaxed_structures": [{"binding": "Its Ti is bonded to 1 Ru of the surface; 3 of its N are each bonded to 1 Ru of the surface.", "closest_bonds": ["adsorbate Ti (which had bonds to 4 N) to surface Ru, 2.76 Å", "adsorbate N (which had bonds to 2 C and 1 Ti) to surface Ru, 2.17 Å"], "energy_from_the_same_zero_eV": -3.64}], "structure": {"about": "In Å, from the slab's nearest atom, with z along the outward normal.", "cell_ang": [[10.788, 0.0, 0.0], [-5.394, 9.343, 0.0], [0.0, 0.0, 30.0]], "adsorbate": ["Ti 0.03 -1.66 2.29", "C -1.74 -3.99 2.70", "N -1.76 -2.64 2.13", "C -3.02 -2.05 2.56", "H -1.78 -3.94 3.80", "H -2.61 -4.57 2.34", "H -0.85 -4.54 2.41", "H -3.88 -2.57 2.07", "H -3.10 -0.99 2.32", "H -3.18 -2.19 3.64", "C 0.97 -2.23 5.25", "N 0.07 -1.69 4.27", "C -1.02 -1.05 4.97", "H 0.46 -2.96 5.90", "H 1.82 -2.74 4.80", "H 1.37 -1.45 5.92", "H -1.75 -0.61 4.29", "H -0.65 -0.24 5.62", "H -1.55 -1.76 5.62", "C 3.07 -2.07 2.55", "N 1.81 -2.69 2.14", "C 1.91 -4.10 2.54", "H 3.10 -1.01 2.33", "H 3.93 -2.55 2.03", "H 3.26 -2.22 3.62", "H 1.01 -4.66 2.30", "H 2.76 -4.59 2.01", "H 2.14 -4.21 3.60", "C -1.16 1.18 2.56", "N -0.02 0.38 2.13", "C 1.16 1.04 2.70", "H -2.12 0.71 2.32", "H -1.12 1.39 3.64", "H -1.15 2.18 2.06", "H 2.08 0.55 2.41", "H 1.23 2.08 2.33", "H 1.09 1.07 3.80"], "nearest_atoms_of_the_slab": ["Ru 0.00 0.00 0.00", "Ru -1.43 -2.47 0.00", "Ru 1.40 -2.45 0.02", "Ru 2.69 -4.77 -0.16", "Ru 4.05 -2.42 -0.16", "Ru -1.36 2.27 -0.16", "Ru -4.07 -2.42 -0.16", "Ru 1.35 2.28 -0.17", "Ru -2.72 -4.78 -0.17", "Ru -0.02 -4.79 -0.17", "Ru -2.73 -0.07 -0.17", "Ru 2.72 -0.06 -0.17", "Ru 5.39 -4.76 -0.16", "Ru 1.32 -7.10 -0.16", "Ru -5.40 -0.06 -0.16", "Ru 4.05 2.25 -0.16"]}}, "as_the_other_functionals_relaxed_it": {"rev-vdW-DF2": {"lattice_longer_by_percent": 0.5, "bond_from_its_Ti_to_Ru_ang": 2.79}, "vdW-DF2": {"lattice_longer_by_percent": 3.6, "binding": "3 of its N are each bonded to 1 Ru of the surface.", "bond_from_its_N_to_Ru_ang": 2.28}}, "orbital_levels_from_the_vacuum_eV": {"about": "An empty level within 1.2 eV of the vacuum is left out.", "r²SCAN+rVV10": {"free_adsorbate": {"highest_filled": -4.76, "lowest_empty": -1.29}}}, "runs_below": "They are those on the slab with its adsorbate, and any that ran out of memory. The references' had like inputs, and are left out with their warnings. The first steps were stopped after six on purpose, which the DFT code can call a failure.", "run_times": ["run in the DFT code that needed more memory: 79 s on 8 vCPUs (AMD EPYC).", "relaxations with a learned potential, and not DFT (101 atoms): 25 s on one shared H100.", "search for poses with the learned potential PET-MAD-S 1.6.0 and D3 (101 atoms): 1,987 s on 16 vCPUs (AMD EPYC).", "r²SCAN+rVV10 first steps from several poses in the DFT code (101 atoms): 1,279 s on 8 vCPUs (AMD EPYC).", "r²SCAN+rVV10 single point (101 atoms): 1,720 s on 16 vCPUs (AMD EPYC).", "r²SCAN+rVV10 single point (101 atoms): 639 s on 8 vCPUs (AMD EPYC).", "rev-vdW-DF2 relaxation (101 atoms): 202 s on 8 vCPUs (AMD EPYC).", "rev-vdW-DF2 single point (101 atoms): 255 s on 8 vCPUs (AMD EPYC).", "vdW-DF2 relaxation (101 atoms): 327 s on 8 vCPUs (AMD EPYC).", "vdW-DF2 single point (101 atoms): 119 s on 16 vCPUs (AMD EPYC)."]}